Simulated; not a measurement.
{"formula": "Fe(SO4)2", "space_group": "P1", "property": "effective masses", "method": {"name": "r²SCAN+U without spin–orbit coupling or phonons, as the bare bands' conductivity masses, averaged over each edge's carriers at 300 K", "program": "The DFT code and BoltzTraP2 26.3.1"}, "notes": ["A carrier's mass is the harmonic mean over directions.", "The distance to the next band is the least at one k-point, among the states within 0.1 eV of the edge.", "A density-of-states mass is that of one band with both spins which would hold as many carriers.", "The moments are held in their order, which a real crystal may have lost at 300 K. Another order, even of nearly the same energy, can halve or double a heavy mass.", "These masses can depend strongly on the U, and with the same U two codes differed by a quarter in one of our tests. Real carriers in such a crystal may hop as small polarons, which are left out.", "Coordinates of k are in the reciprocal axes of the conventional cell.", "The remaining notes are on the crystal's structure and ground state.", "In our tests on oxides, the gap in r²SCAN with a U missed measured ones by 0.5 eV on average, and was about as often too wide as too narrow.", "r²SCAN+U can choose the wrong magnetic order, or give one to a crystal that really has none."], "caution": "Some of these results are doubtful; see the notes after them.", "structure": {"cell": {"a": 8.152, "b": 8.182, "c": 8.839, "alpha": 90.31, "beta": 117, "gamma": 119.34}, "sites": [["Fe", "1a", 0, 0, 0], ["Fe", "1a", 0.0045, 0.4941, 0.5173], ["Fe", "1a", 0.4075, 0.1999, 0.611], ["S", "1a", 0.198, 0.8017, 0.312], ["S", "1a", 0.2196, 0.8918, 0.8165], ["S", "1a", 0.4971, 0.6071, 0.8064], ["S", "1a", 0.5027, 0.3881, 0.3182], ["S", "1a", 0.9208, 0.3131, 0.8201], ["S", "1a", 0.9243, 0.1046, 0.3252], ["O", "1a", 0.0115, 0.3167, 0.3678], ["O", "1a", 0.0346, 0.6736, 0.3575], ["O", "1a", 0.0439, 0.7043, 0.6721], ["O", "1a", 0.084, 0.8296, 0.1412], ["O", "1a", 0.0867, 0.0705, 0.4692], ["O", "1a", 0.0948, 0.463, 0.9859], ["O", "1a", 0.1092, 0.9785, 0.8422], ["O", "1a", 0.307, 0.2338, 0.1517], ["O", "1a", 0.3288, 0.7257, 0.3124], ["O", "1a", 0.3426, 0.6378, 0.6573], ["O", "1a", 0.3487, 0.8629, 0.9797], ["O", "1a", 0.3726, 0.028, 0.7619], ["O", "1a", 0.377, 0.9944, 0.4526], ["O", "1a", 0.4302, 0.4006, 0.7675], ["O", "1a", 0.443, 0.3707, 0.4589], ["O", "1a", 0.4843, 0.6465, 0.9626], ["O", "1a", 0.5745, 0.5829, 0.3034], ["O", "1a", 0.6776, 0.3479, 0.3726], ["O", "1a", 0.7192, 0.7362, 0.8361], ["O", "1a", 0.7209, 0.9858, 0.3212], ["O", "1a", 0.7239, 0.3262, 0.7523], ["O", "1a", 0.8531, 0.1119, 0.8348], ["O", "1a", 0.9065, 0.0501, 0.1564], ["O", "1a", 0.9816, 0.3335, 0.682]], "relaxed_in": "r²SCAN+U (U = 2.5 eV on Fe)", "starting_structure": "a calculated one from the Alexandria database"}, "values": {"electron_mass_mₑ": 14, "electron_masses_by_direction_mₑ": {"at 23° from [01−1]": 8.9, "at 27° from [011]": 16, "at 26° from a": 22}, "electron_density_of_states_mass_mₑ": 7.0, "effective_density_of_conduction_states_at_300_K_per_cm3": 4.6e+20, "conduction_bottom_at": "near k = (−0.31, 0.11, 0.13)", "distance_to_the_next_conduction_band_of_its_spin_eV": 0.02, "distance_to_the_conduction_bottom_of_the_other_spin_eV": 1.87, "hole_mass_mₑ": 11, "hole_masses_by_direction_mₑ": {"at 19° from [111]": 8.0, "at 19° from a": 12, "at 15° from [01−1]": 17}, "hole_density_of_states_mass_mₑ": 5.9, "effective_density_of_valence_states_at_300_K_per_cm3": 3.6e+20, "valence_top_at": "near k = (−0.44, 0.19, 0.69)", "distance_to_the_next_valence_band_of_its_spin_eV": 0.01, "distance_to_the_valence_top_of_the_other_spin_eV": 0.21}, "ground_state": {"method": "r²SCAN+U", "program": "dft", "energy_above_hull_meV_per_atom": 102, "magnetic_order": "ferrimagnetic"}, "notes_on_the_results": {"notes": ["The gap of these bands, 0.14 eV, is well under HSE06's, 0.46, but HSE06 can overstate the gaps of such compounds, so either may be the nearer.", "The real crystal may be a metal, without these band edges.", "The remaining notes are on the crystal's structure and ground state.", "The crystal's relaxation began in space group R3 with 33 atoms in the primitive cell, and didn't keep that symmetry."], "on_the_method": {"known_error": "We have no test on magnets or on bands as narrow as its electrons' and holes', whose masses depend strongly on the functional and the U, and whose real carriers often hop as small polarons."}}, "run_times": {"this_property": ["r²SCAN+U single point with band energies, 5 runs (33 atoms, 108 k-points, spin-polarised): from 64 s (bands at 2 k-points) to 5.4 min (bands at 320 k-points) on 16 vCPUs (AMD EPYC), summing to 18 min.", "BoltzTraP2, band interpolation and Boltzmann transport (33 atoms, 14 bands, 315 irreducible k-points): 6 s on 4 vCPUs (AMD EPYC).", "Together these used 4.9 vCPU-hours."]}}